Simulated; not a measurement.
{"formula": "Nb4Fe2C", "space_group": "Fd-3m", "property": "orbital make-up of the electronic states", "method": {"name": "r²SCAN, with Löwdin's projections of the states", "program": "our DFT code", "known_error": "In our tests on 61 crystals, our DFT code and VASP agreed within 0.05 eV on a centre and 1 point on a share nine times in ten, but another choice of orbitals often changes a share by 10 to 60% of itself, and typically moves a centre by 0.1 eV, or by 0.3 for an early metal's d and 0.7 for a metal's p."}, "notes": ["Our DFT code projects the states on free atoms' orbitals, made orthogonal by Löwdin's method, and our own script averages over energy, so counts and shares are approximate.", "A shell's centre is the mean energy of the middle 80% of its filled states, over all its element's atoms, and its marks are the means around their 10% and 90% points. Its count includes its share of the bonds, so a formally empty shell has one too.", "Energies are from the Fermi level, and states are counted down to −12 eV, or −17 for Nb 4d and C 2p. A shell may have gaps between its marks, so its centre is a mean and needn't be a level. Weight in a distant band can pull a mark far out, and the centre too.", "Densities of states are of both spins, and are converged to about 5%, except beside narrow peaks and in dips. Those at the Fermi level are averaged over about 0.1 eV, so beside a steep edge they take in its tail.", "The rest of the states lies in shells that aren't named, such as most elements' outer s, or in no orbital, as between the atoms. Most metals' empty p shells aren't projected on, so their neighbours' counts and shares take in part of that weight.", "The remaining notes are on the crystal's structure and ground state.", "r²SCAN puts the magnetic metals Cr, Fe and Co too low in energy beside many of their compounds, so one that has been made can seem unstable, most of all where that element is among its competing phases.", "r²SCAN can give a metal moments that are too large, or that the real one lacks, and can choose the wrong order."], "caution": "The crystal's structure or ground state is in some doubt; see the notes after the results.", "structure": {"origin_choice": 2, "cell": {"a": 11.762}, "sites": [["Nb", "16c", 0, 0, 0], ["Nb", "48f", 0.4402, 0.125, 0.125], ["Fe", "32e", 0.2068, 0.2068, 0.2068], ["C", "16d", 0.5, 0.5, 0.5]], "relaxed_in": "r²SCAN", "starting_structure": "a guess, made by putting other elements into another crystal's structure, and relaxing or resizing it with learned potentials"}, "values": {"filled_shells": {"Nb 4d": {"electrons_per_atom": 4.2, "centre_eV": -2.36, "lower_mark_eV": -5.0, "upper_mark_eV": -0.5}, "Fe 3d": {"electrons_per_atom": 6.6, "centre_eV": -2.62, "lower_mark_eV": -4.1, "upper_mark_eV": -0.7}, "C 2p": {"electrons_per_atom": 3.2, "centre_eV": -4.01, "lower_mark_eV": -5.5, "upper_mark_eV": -2.2}}, "states_at_the_fermi_level_per_eV_per_atom": 0.63, "mean_states_per_eV_per_atom_in_ranges_from_the_fermi_level": {"−1.5 to 0 eV": 0.94, "−0.3 to 0 eV": 0.7, "0 to 0.3 eV": 0.6, "0 to 1.5 eV": 0.71}, "shares_at_the_fermi_level_percent": {"Nb 4d": 56, "Fe 3d": 31, "C 2p": 2, "the rest": 11}, "states_at_the_fermi_level_per_eV_per_atom_of_its_element": {"Nb 4d": 0.62, "Fe 3d": 0.69, "C 2p": 0.07}}, "ground_state": {"method": "r²SCAN", "program": "our DFT code", "energy_above_hull_meV_per_atom": 33, "magnetic_order": "antiferromagnetic"}, "notes_on_the_results": {"notes": ["Within 1.5 eV of the Fermi level the density of states, per eV and atom and averaged over about 0.1 eV, is highest (1.21) at −0.45 eV. Within 1.5 eV of the Fermi level it is lowest (0.59) at +0.10 eV.", "The remaining notes are on the crystal's structure and ground state.", "In its magnetic order, a distortion strains the crystal by up to 0.3% and shifts atoms by up to 0.02 Å, which is averaged out in the structure that is given."]}, "run_times": {"this_property": ["Our DFT code, r²SCAN single point with density of states (56 atoms, 5×5×5 k-mesh, 10×10×10 k-mesh for the density of states, spin-polarised): 23 min on 16 vCPUs (Intel Xeon)."]}}